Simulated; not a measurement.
{"formula": "KTl4Cl5", "space_group": "Immm", "property": "orbital make-up of the electronic states", "method": {"name": "r²SCAN+rVV10, with Löwdin's projections of the states", "program": "our DFT code", "known_error": "In our tests on 61 crystals, our DFT code and VASP agreed within 0.05 eV on a centre and 1 point on a share nine times in ten, but another choice of orbitals often changes a share by 10 to 60% of itself, and typically moves a centre by 0.1 eV, or by 0.3 for an early metal's d and 0.7 for a metal's p."}, "notes": ["Our DFT code projects the states on free atoms' orbitals, made orthogonal by Löwdin's method, and our own script averages over energy, so counts and shares are approximate.", "A shell's centre is the mean energy of the middle 80% of its filled states, over all its element's atoms, and its marks are the means around their 10% and 90% points. Its count includes its share of the bonds, so a formally empty shell has one too.", "Energies are from the valence-band top, and states are counted down to −17 eV. A shell may have gaps between its marks, so its centre is a mean and needn't be a level. Weight in a distant band can pull a mark far out, and the centre too.", "The shares of the highest filled and the lowest empty state are means over any states that are degenerate with them. Those within 0.3 eV can differ, since a flatter band nearby can outweigh that state.", "The rest of the states lies in shells that aren't named, such as most elements' outer s, or in no orbital, as between the atoms. Most metals' empty p shells aren't projected on, so their neighbours' counts and shares take in part of that weight.", "These states are calculated without spin–orbit coupling, which would split Tl 6p.", "The remaining notes are on the crystal's structure and ground state.", "Without spin–orbit coupling, the gap in r²SCAN+rVV10 of a halide of Tl or Pb is typically about 10% too narrow.", "With spin–orbit coupling a gap in r²SCAN+rVV10 is usually too narrow, so it needn't be nearer the real one than the gap without."], "values": {"filled_shells": {"K 3p": {"electrons_per_atom": 6.0, "centre_eV": -12.39, "lower_mark_eV": -12.5, "upper_mark_eV": -12.3}, "Tl 6s": {"electrons_per_atom": 1.9, "centre_eV": -3.52, "lower_mark_eV": -4.9, "upper_mark_eV": -0.6}, "Tl 6p": {"electrons_per_atom": 0.8, "centre_eV": null, "lower_mark_eV": null, "upper_mark_eV": -1.7}, "Cl 3p": {"electrons_per_atom": 5.5, "centre_eV": -2.15, "lower_mark_eV": -3.7, "upper_mark_eV": -0.9}}, "shares_within_0.3_eV_of_the_valence_band_top_percent": {"Cl 3p": 59, "Tl 6s": 37, "Tl 6p": 3, "the rest": 1}, "shares_within_0.3_eV_of_the_conduction_band_bottom_percent": {"Tl 6p": 82, "Cl 3p": 3, "Tl 6s": 1, "the rest": 14}, "shares_of_the_highest_filled_state_percent": {"Cl 3p": 61, "Tl 6s": 37, "Tl 6p": 2, "the rest": 1}, "shares_of_the_lowest_empty_state_percent": {"Tl 6p": 84, "Cl 3p": 2, "the rest": 14}}, "structure": {"cell": {"a": 4.456, "b": 6.331, "c": 22.552}, "sites": [["K", "2a", 0, 0, 0], ["Tl", "4i", 0, 0, 0.1979], ["Tl", "4i", 0, 0, 0.3996], ["Cl", "2d", 0.5, 0, 0.5], ["Cl", "4j", 0.5, 0, 0.0951], ["Cl", "4j", 0.5, 0, 0.2977]], "relaxed_in": "r²SCAN+rVV10", "starting_structure": "a calculated one from the Alexandria database"}, "ground_state": {"method": "r²SCAN+rVV10", "program": "our DFT code", "energy_above_hull_meV_per_atom": 31, "magnetic_order": "none"}, "notes_on_the_results": {"notes": ["Part of Tl 6p lies far down, among the s bands, which pull its lower mark down to −14.5 eV, and can pull its centre too, which comes out at −4.68 eV, so neither is given as a value.", "The highest energy at which K 3p holds most of the states is −12.30 eV, and the next band begins 2.15 eV above that."]}, "run_times": {"this_property": ["Our DFT code, r²SCAN+rVV10 single point with density of states (10 atoms, 6×6×6 k-mesh, 13×13×13 k-mesh for the density of states): 39 s on 16 vCPUs (AMD EPYC)."]}}